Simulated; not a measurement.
{"formula": "Bi2NiUO8", "space_group": "Cmmm", "property": "band gap", "method": {"name": "HSE06, without phonons or spin–orbit coupling", "program": "dft", "known_error": "In our tests HSE06 left no gap in two magnets that are measured to have one of about 1 eV or more."}, "notes": ["The calculation keeps the crystal's symmetry, so it could miss a gap that needs orbitals or charges to order, or atoms to pair.", "The remaining notes are on the crystal's structure and ground state.", "r²SCAN+U can choose the wrong magnetic order, or give one to a crystal that really has none."], "caution": "The crystal's structure or ground state is in some doubt; see the notes after the results.", "structure": {"cell": {"a": 6.991, "b": 7.092, "c": 6.787}, "sites": [["Bi", "4k", 0, 0, 0.2374], ["Ni", "2b", 0.5, 0, 0], ["U", "2c", 0.5, 0, 0.5], ["O", "4g", 0.2093, 0, 0], ["O", "4h", 0.1939, 0, 0.5], ["O", "8n", 0, 0.3168, 0.2637]], "relaxed_in": "r²SCAN+U (U = 2.4 eV on Ni and 1 eV on uranium)", "starting_structure": "a calculated one from the Alexandria database"}, "values": {"band_gap_eV": 0.0, "sizes_of_the_largest_moments_within_atomic_spheres_μB": {"Ni": 1.72, "O": 0.12}}, "ground_state": {"method": "r²SCAN+U", "program": "dft", "energy_above_hull_meV_per_atom": 113, "band_gap_eV": 0.0, "band_gap_with_spin_orbit_eV": 0.0, "magnetic_order": "antiferromagnetic", "kind_of_order_is_decided_in_this_method": false}, "notes_on_the_results": {"notes": ["The bands touch, cross or nearly do, so any gap is under 0.05 eV.", "The band edges aren't followed once the gap has closed, so how far the bands overlap or have crossed is unknown.", "The remaining notes are on the crystal's structure and ground state.", "The magnetic order is undecided, since the lowest states are too close to rank with confidence.", "The crystal comes out as a metal with its U, which suits insulators: a U favours moments, and an order of charges or orbitals that would open a gap can be missed."]}, "run_times": {"this_property": ["HSE06 single point with band energies (24 atoms, 54 k-points, bands at 7 k-points, spin-polarised): 9.7 min on 16 vCPUs (AMD EPYC).", "HSE06 single point with band energies (24 atoms, 54 k-points, bands at 7 k-points, spin-polarised): 11 min on 32 vCPUs (Intel Xeon).", "PBEsol+U single point, 3 runs (24 atoms, 8 k-points, spin-polarised): 15 to 22 s each on 4 vCPUs (Intel Xeon), summing to 57 s.", "PBEsol+U search for the lowest filling of the orbitals (24 atoms, 8 k-points, spin-polarised, light settings): 42 s on 4 vCPUs (Intel Xeon).", "Together these used 8.4 vCPU-hours."]}}